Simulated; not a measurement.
{"formula": "Y2MgHf", "space_group": "P4/mmm", "property": "magnetic moments under pressure", "method": {"name": "r²SCAN, from cells of slightly less and more volume with the shape and atoms relaxed, at 0 K", "program": "dft", "known_error": "In our tests of r²SCAN on three strongly magnetic metals, the net moment's fall with pressure was within 12% of the measured one in two of them, but three times too small in YFe₂, and in 29 crystals whose d ln m/d ln V was 1 or more, another meta-GGA found no magnetic order in half, and typically differed by a factor of two in the rest."}, "notes": ["The values leave out spin–orbit coupling."], "caution": "The crystal's structure or ground state is in some doubt; see the notes after the results.", "structure": {"cell": {"a": 3.434, "c": 9.31}, "sites": [["Y", "2g", 0, 0, 0.2566], ["Mg", "1c", 0.5, 0.5, 0], ["Hf", "1d", 0.5, 0.5, 0.5]], "relaxed_in": "r²SCAN", "starting_structure": "a calculated one from the Alexandria database"}, "values": {"log_moment_slope_with_log_volume": 8.71, "hydrostatic_bulk_modulus_GPa": 49.5}, "ground_state": {"method": "r²SCAN", "program": "dft", "energy_above_hull_meV_per_atom": 94, "magnetic_order": "antiferromagnetic"}, "notes_on_the_results": {"notes": ["With 2% less and more volume (steps of 0.02 in ln V), and the shape and atoms relaxed, in the same magnetic order, the pressure changes by +1.02 and −0.96 GPa, which is a bulk modulus of 49.5 GPa. Each 1% of volume changes a by 0.37% and c by 0.26%.", "The integral of the spin density's size, which is 0.15 μB per atom, changes by −18.96% when squeezed and by +15.87% when stretched, so d ln m/d ln V is 8.71.", "The remaining notes are on the crystal's structure and ground state.", "DFT often gives a metal weak moments that the real one lacks, so this one's may not be real."]}, "run_times": {"this_property": ["r²SCAN relaxation in a fixed cell, 5 runs (8 atoms, 392 k-points, spin-polarised): from 9 s (1 step) to 36 s (3 steps) on 16 vCPUs, summing to 97 s."]}}